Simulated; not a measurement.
{"formula": "Cs2NaCaF6", "space_group": "Fm-3m", "property": "orbital make-up of the electronic states", "method": {"name": "r²SCAN, with Löwdin's projections of the states", "program": "our DFT code", "known_error": "In our tests on 61 crystals, our DFT code and VASP agreed within 0.05 eV on a centre and 1 point on a share nine times in ten, but another choice of orbitals often changes a share by 10 to 60% of itself, and typically moves a centre by 0.1 eV, or by 0.3 for an early metal's d and 0.7 for a metal's p."}, "notes": ["Our DFT code projects the states on free atoms' orbitals, made orthogonal by Löwdin's method, and our own script averages over energy, so counts and shares are approximate.", "A shell's centre is the mean energy of the middle 80% of its filled states, over all its element's atoms, and its marks are the means around their 10% and 90% points. Its count includes its share of the bonds, so a formally empty shell has one too.", "What a shell has below the lowest energy that is counted, as in the 2s bands of N, O and F, is left out, so its count can be short.", "Energies are from the Fermi level, and states are counted down to −12 eV, or −17 for Cs 5p. A shell may have gaps between its marks, so its centre is a mean and needn't be a level. Weight in a distant band can pull a mark far out, and the centre too.", "Densities of states are of both spins, and are converged to about 5%, except beside narrow peaks and in dips. Those at the Fermi level are averaged over about 0.1 eV, so beside a steep edge they take in its tail.", "The empty d shell of Cs isn't projected on, though those of Ca, Sr and Ba are. So the other atoms' figures take in part of that weight, and can read up to about a fifth higher than they would beside one of those three.", "The rest of the states lies in shells that aren't named, such as most elements' outer s, or in no orbital, as between the atoms. Most metals' empty p shells aren't projected on, so their neighbours' counts and shares take in part of that weight.", "The empty d shell of Ca is projected on for the shares, and not for the counts.", "The d shell of Ca is wide enough to take in part of the neighbours' states, so its weight at the Fermi level can be too high.", "These states are calculated without spin–orbit coupling, which would split Cs 5p.", "The remaining notes are on the crystal's structure and ground state.", "r²SCAN can give a metal moments that are too large, or that the real one lacks, and can choose the wrong order."], "caution": "The crystal's structure or ground state is in some doubt; see the notes after the results.", "structure": {"cell": {"a": 9.03}, "sites": [["Cs", "8c", 0.25, 0.25, 0.25], ["Na", "4a", 0, 0, 0], ["Ca", "4b", 0.5, 0.5, 0.5], ["F", "24e", 0.2525, 0, 0]], "relaxed_in": "r²SCAN", "starting_structure": "a calculated one from the Alexandria database"}, "values": {"filled_shells": {"Cs 5p": {"electrons_per_atom": 5.9, "centre_eV": -4.23, "lower_mark_eV": -4.5, "upper_mark_eV": -3.2}, "F 2p": {"electrons_per_atom": 5.7, "centre_eV": -0.68, "lower_mark_eV": -1.3, "upper_mark_eV": -0.2}}, "states_at_the_fermi_level_per_eV_per_atom": 1.39, "mean_states_per_eV_per_atom_in_ranges_from_the_fermi_level": {"−1.5 to 0 eV": 2.28, "−0.3 to 0 eV": 1.78, "0 to 0.3 eV": 0.33, "0 to 1.5 eV": 0.066}, "shares_at_the_fermi_level_percent": {"F 2p": 97, "the rest": 3}, "states_at_the_fermi_level_per_eV_per_atom_of_its_element": {"Ca 3d": 0.018, "F 2p": 2.24}}, "ground_state": {"method": "r²SCAN", "program": "our DFT code", "energy_above_hull_meV_per_atom": 75, "magnetic_order": "ferromagnetic", "kind_of_order_is_decided_in_this_method": false}, "notes_on_the_results": {"notes": ["Within 1.5 eV of the Fermi level the density of states, per eV and atom and averaged over about 0.1 eV, is highest (3.80) at −0.45 eV. It stays above half of that from −1.08 to −0.28 eV. Within 1.5 eV of the Fermi level it is lowest (0.000) at the upper end of that range.", "The remaining notes are on the crystal's structure and ground state.", "The magnetic order is undecided, since the lowest states are too close to rank with confidence.", "The crystal's carriers and moments are those of holes in its anions' p bands. A functional without exact exchange spreads such holes too far, and so can a hybrid on the same symmetric structure. A real crystal would probably trap them, on single anions or in bonds between two, and not be a magnetic metal."]}, "run_times": {"this_property": ["Our DFT code, r²SCAN single point with density of states, 2 runs (10 atoms, 7×7×7 k-mesh, 13×13×13 k-mesh for the density of states, spin-polarised): 18 to 20 s each on 16 vCPUs (Intel Xeon).", "Of these, the runs added for the analysis of the shells (methods run: r²SCAN) used 4.8 vCPU-minutes.", "Of these, the runs added for the analysis of the Fermi level (methods run: r²SCAN) used 5.3 vCPU-minutes.", "A calculation may also rest on runs that weren't added for it."]}}